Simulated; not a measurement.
{"formula": "Fe2AuAl", "space_group": "I4/mmm", "property": "plasma frequency and Fermi velocity", "method": {"name": "r²SCAN", "program": "The DFT code and BoltzTraP2 26.3.1", "known_error": "In our tests on 28 metals, its plasma frequencies missed the measured ones by 13% in the median and were mostly too high, most of all in the magnets Fe and FeSn, at 1.7 and 2.6 times the measured."}, "notes": ["BoltzTraP2 interpolated the bands from 330 irreducible k-points. The sums over the Fermi surface are at 300 K, without spin–orbit coupling. The plasma frequency is Drude's, unscreened. All electrons are taken to have one mean free path λ, which isn't calculated. Correlations that make electrons heavier are left out.", "These are the figures of the magnetic order that is given, and can change much with that order.", "The remaining notes are on the crystal's structure and ground state.", "r²SCAN puts the magnetic metals Cr, Fe and Co too low in energy beside many of their compounds, so one that has been made can seem unstable, most of all where that element is among its competing phases.", "r²SCAN can give a metal moments that are too large, or that the real one lacks, and can choose the wrong order."], "values": {"plasma_frequency_eV": 5.63, "rms_fermi_velocity_1e5_m_per_s": 6.73, "resistivity_times_mean_free_path_1e-16_ohm_m2": 11.6, "lowest_plasma_frequency_eV": 5.58, "highest_plasma_frequency_eV": 5.66, "resistivity_times_mean_free_path_along_best_axis_1e-16_ohm_m2": 11.3, "resistivity_times_mean_free_path_along_worst_axis_1e-16_ohm_m2": 12.3, "spin_polarisation_of_current_percent": 54}, "structure": {"cell": {"a": 3.666, "c": 8.233}, "sites": [["Fe", "4d", 0, 0.5, 0.25], ["Au", "2a", 0, 0, 0], ["Al", "2b", 0, 0, 0.5]], "relaxed_in": "r²SCAN", "starting_structure": "a calculated one from the Alexandria database"}, "ground_state": {"method": "r²SCAN", "program": "dft", "energy_above_hull_meV_per_atom": 54, "magnetic_order": "ferromagnetic"}, "notes_on_the_results": {"notes": ["The plasma frequency is 5.66 eV in the ab plane and 5.58 along c, with a root mean square of 5.63.", "The resistivity times λ is 11.3 × 10⁻¹⁶ Ω m² in the ab plane and 12.3 along c, with a harmonic mean of 11.6.", "The mean plasma frequency is 4.94 eV for the majority spin and 2.70 eV for the minority spin, which add in squares. In these sums the two spins have 0.17 and 0.20 states per eV and atom, with root-mean-square velocities of 8.84 and 4.34 × 10⁵ m/s. With one relaxation time, the current's spin polarisation is 54%, in favour of the majority spin."]}, "run_times": {"this_property": ["r²SCAN single point with band energies, 3 runs (4 atoms, 3,888 k-points, spin-polarised): from 15 s (bands at 153 k-points) to 18 s (bands at 330 k-points) on 16 vCPUs (Intel Xeon), summing to 48 s.", "BoltzTraP2, band interpolation and Boltzmann transport, 2 runs (4 atoms): 22 s (8 bands, 153 irreducible k-points) and 24 s (7 bands, 330 irreducible k-points) on 4 vCPUs (AMD EPYC).", "Together these used 16 vCPU-minutes."]}}